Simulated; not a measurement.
{"material": "amorphous Ta₀.₆Ti₀.₄O₂.₃ on monolayer MoTe₂", "family": "amorphous insulators on monolayer channels", "design": {"channel": "MoTe2", "host": "Ta", "guest": "Ti", "share": 0.4, "nitrogen": 0}, "what": "one periodic stack of amorphous Ta₀.₆Ti₀.₄O₂.₃ and monolayer MoTe₂, with two interfaces", "formula": "Mo12Ta24Ti16H8O96Te24", "method": "A stack is periodic, with one perfect trigonal prismatic sheet of 12 formula units between the two faces of a film of the insulator. The film was melted and quenched alone by the learned potential PET-MAD, with every mass set to 25 u, and four hydrogens on each face, which extra anions balance (two H₂O in an oxide). Restraints kept it within 21 Å, the anions apart, and each hydrogen on an anion near its face. That potential, with D3's dispersion, laid the sheet on the film and set the stack's height. Then r²SCAN+rVV10 relaxed its atoms for up to about eight steps at Γ, and r²SCAN at one other k-point lined up the sheet and the film's middle by the potentials at their atoms. The insulator's edges are medians over 6 cells of the glass alone, which PET-MAD quenched and r²SCAN relaxed. They are from PBE0 with 1/ε∞ of exact exchange, in one snapshot of PET-MAD's zero-point and 300 K vibrations. The sheet is cut from the 2H crystal, as r²SCAN+rVV10 relaxes that. Its edges are the free sheet's in HSE06, each moved as spin–orbit coupling moves r²SCAN's. The code is our DFT code, but for the crystal, the spin–orbit shifts and the glass's ε∞, which are VASP's.", "check_against_measurements": {"summary": "This method failed its check, against 20 barriers for holes by photoemission on MoS₂ and WS₂ of one or more layers. A change of insulator was 1.31 eV off (root mean square), where 0.5 was allowed and predicting no change gives 1.28. The values were 1.0 eV off, and the worst, one each of TiO₂ and ZnO, 2.5 eV. Three changes of channel on silica were 0.95 eV off, against 0.57. Six conduction edges by internal photoemission were from 0.4 eV too low to 1.4 eV too high. These figures are from before hydrogen was tethered to the anions in the melt. The channel's gap, which the barrier for electrons subtracts, is unchecked, as are the density, the permittivity and the bonds.", "properties": {}}, "caveats": ["The barriers rest on the dipoles of the film's faces, which the potential and the assumed amount of hydrogen set, and the standard errors leave that out. The potential feels no long-range field, and nothing keeps a film unpolarised. So a stack's barriers are for the film's middle, between faces whose own can differ by 2 eV. An insulator that is grown on a sheet may meet it quite differently, and its screening of the sheet's gap isn't included.", "A stack has a gap if r²SCAN gives it over 0.3 eV at its one k-point. The others are averaged in, and the mean is unsound if they are the majority.", "By our own rule, a cell is partly crystallised if its cations' strongest Bragg peak is over half a perfect crystal's. Glassy ones have 0.15 to 0.4 of it, and some lie between.", "The hybrid's gaps of these glasses can miss those of real films by about 2 eV either way. Silica's is 9.9 eV against a measured 8.9 (Afanas'ev and Stesmans, 2000).", "The quick quench leaves defects in some films, such as molecules of water, or silicon with under four anions."], "this_stack": {"electron_barrier_ev": 0.436, "hole_barrier_ev": 3.493, "r2scan_gap_at_one_k_point_ev": 1.108}, "mean_of_all_stacks": {"electron_barrier_ev": 0.236, "hole_barrier_ev": 3.693, "percent_with_a_gap": 93.75}, "partly_crystallised": false, "strongest_bragg_peak_of_the_cations": 0.165, "closest_pair_across_without_hydrogen": {"atoms": "Te–O", "angstrom": 2.85}, "hydrogens_on_no_anion": 0, "oxygens_with_two_or_more_hydrogens": 0, "quench_ps": 14.1, "structure_from_learned_potential": {"lattice_angstrom": [[12.271, 0.0, 0.0], [-6.135, 10.627, 0.0], [0.0, 0.0, 25.116]], "sites_fractional": [["Mo", 0.1799, 0.6769, 0.079], ["Te", 0.8471, 0.3449, 0.009], ["Te", 0.8454, 0.3452, 0.1518], ["Mo", 0.347, 0.0113, 0.0784], ["Te", 0.0129, 0.6775, 0.0079], ["Te", 0.0151, 0.6791, 0.151], ["Mo", 0.1806, 0.1796, 0.0787], ["Te", 0.8465, 0.8446, 0.0078], ["Te", 0.8467, 0.8441, 0.1508], ["Mo", 0.3459, 0.511, 0.0794], ["Te", 0.0126, 0.1805, 0.0096], ["Te", 0.0142, 0.1774, 0.1508], ["Mo", 0.5169, 0.844, 0.0772], ["Te", 0.1779, 0.5089, 0.0082], ["Te", 0.181, 0.5127, 0.1517], ["Mo", 0.5133, 0.3442, 0.0794], ["Te", 0.1794, 0.0115, 0.0074], ["Te", 0.1802, 0.0134, 0.1492], ["Mo", 0.6797, 0.6771, 0.0792], ["Te", 0.3473, 0.3452, 0.0075], ["Te", 0.3459, 0.3444, 0.151], ["Mo", 0.8463, 0.011, 0.0796], ["Te", 0.5132, 0.6748, 0.0069], ["Te", 0.5133, 0.6781, 0.1504], ["Mo", 0.68, 0.1776, 0.0798], ["Te", 0.3468, 0.8433, 0.0071], ["Te", 0.3517, 0.8436, 0.1478], ["Mo", 0.8472, 0.512, 0.0798], ["Te", 0.5143, 0.1782, 0.0078], ["Te", 0.5113, 0.176, 0.151], ["Mo", 0.0134, 0.8449, 0.0792], ["Te", 0.6806, 0.5105, 0.0078], ["Te", 0.6797, 0.5109, 0.151], ["Mo", 0.0131, 0.3459, 0.081], ["Te", 0.6826, 0.0133, 0.0071], ["Te", 0.679, 0.0096, 0.1509], ["Ta", 0.5194, 0.6409, 0.7392], ["O", 0.4161, 0.803, 0.6075], ["Ta", 0.0581, 0.7751, 0.4612], ["O", 0.0494, 0.2023, 0.5888], ["Ta", 0.3543, 0.0612, 0.4761], ["Ti", 0.5111, 0.8356, 0.3485], ["Ti", 0.1649, 0.919, 0.5915], ["O", 0.9894, 0.4691, 0.4379], ["O", 0.0701, 0.9786, 0.7163], ["O", 0.3282, 0.5434, 0.5881], ["O", 0.7614, 0.2939, 0.6815], ["O", 0.4134, 0.8611, 0.306], ["Ti", 0.9831, 0.6395, 0.5773], ["Ta", 0.1011, 0.601, 0.73], ["O", 0.9443, 0.6107, 0.5018], ["O", 0.8921, 0.1503, 0.4852], ["O", 0.4502, 0.0628, 0.4178], ["O", 0.9989, 0.1075, 0.8926], ["O", 0.8102, 0.9757, 0.41], ["Ti", 0.8013, 0.8907, 0.3449], ["O", 0.9804, 0.6911, 0.3938], ["Ta", 0.5605, 0.3649, 0.544], ["O", 0.2867, 0.6828, 0.5183], ["O", 0.4466, 0.6657, 0.3409], ["O", 0.4959, 0.535, 0.6844], ["O", 0.3198, 0.5197, 0.4665], ["O", 0.8314, 0.754, 0.6936], ["O", 0.4213, 0.0724, 0.3051], ["O", 0.9074, 0.7867, 0.7879], ["O", 0.2409, 0.1676, 0.6425], ["O", 0.3189, 0.1831, 0.4415], ["Ta", 0.4213, 0.3395, 0.4077], ["Ta", 0.1799, 0.5491, 0.47], ["O", 0.7078, 0.678, 0.4693], ["O", 0.873, 0.2262, 0.6084], ["Ta", 0.1836, 0.1692, 0.5709], ["O", 0.9454, 0.2688, 0.8068], ["O", 0.2729, 0.9344, 0.647], ["O", 0.8131, 0.9107, 0.5156], ["O", 0.4893, 0.2119, 0.5103], ["Ti", 0.7176, 0.6073, 0.4064], ["O", 0.8476, 0.1482, 0.7106], ["O", 0.2327, 0.8819, 0.232], ["O", 0.9456, 0.9771, 0.3059], ["O", 0.7161, 0.4553, 0.5135], ["Ti", 0.9414, 0.1399, 0.6549], ["Ta", 0.6895, 0.7442, 0.5353], ["O", 0.5324, 0.2876, 0.3762], ["O", 0.7007, 0.2425, 0.3158], ["O", 0.5162, 0.7137, 0.5141], ["O", 0.2437, 0.4582, 0.2818], ["O", 0.7307, 0.2467, 0.4454], ["Ta", 0.813, 0.6257, 0.754], ["Ti", 0.907, 0.8358, 0.6289], ["O", 0.9993, 0.4267, 0.7193], ["O", 0.4602, 0.9822, 0.7335], ["O", 0.5632, 0.5098, 0.3856], ["O", 0.664, 0.8789, 0.3151], ["O", 0.2206, 0.6333, 0.6766], ["O", 0.9525, 0.616, 0.7271], ["Ta", 0.0106, 0.1637, 0.8211], ["O", 0.1584, 0.1883, 0.7912], ["O", 0.8612, 0.508, 0.6126], ["O", 0.1255, 0.2033, 0.2818], ["Ti", 0.8628, 0.2791, 0.7447], ["O", 0.3214, 0.6297, 0.8891], ["O", 0.6215, 0.0348, 0.653], ["O", 0.6194, 0.0327, 0.3761], ["O", 0.1878, 0.5387, 0.3878], ["O", 0.3138, 0.3952, 0.3809], ["O", 0.9027, 0.2179, 0.2626], ["O", 0.0587, 0.0811, 0.4005], ["O", 0.6274, 0.9772, 0.4824], ["O", 0.0998, 0.4106, 0.5165], ["O", 0.8666, 0.3514, 0.5337], ["O", 0.4715, 0.4099, 0.4799], ["Ti", 0.2523, 0.5276, 0.8327], ["Ti", 0.8647, 0.289, 0.3201], ["O", 0.8136, 0.7275, 0.5779], ["O", 0.4922, 0.3613, 0.6145], ["O", 0.0887, 0.1114, 0.5041], ["O", 0.0215, 0.7731, 0.6287], ["Ta", 0.5454, 0.1487, 0.3554], ["O", 0.783, 0.522, 0.815], ["Ti", 0.9152, 0.9029, 0.74], ["Ti", 0.2703, 0.6505, 0.6028], ["Ta", 0.8272, 0.4258, 0.4673], ["O", 0.8813, 0.9707, 0.6624], ["Ti", 0.5677, 0.8681, 0.6415], ["O", 0.8737, 0.2084, 0.3766], ["O", 0.301, 0.2075, 0.3369], ["Ta", 0.4598, 0.8375, 0.4911], ["O", 0.1601, 0.6926, 0.4402], ["Ta", 0.1149, 0.0773, 0.3338], ["O", 0.3661, 0.3157, 0.7285], ["O", 0.2875, 0.0728, 0.7501], ["Ta", 0.7465, 0.1021, 0.4316], ["O", 0.4358, 0.8075, 0.4202], ["Ti", 0.7957, 0.338, 0.6084], ["O", 0.05, 0.9756, 0.5947], ["O", 0.3926, 0.9396, 0.512], ["O", 0.9598, 0.4632, 0.3261], ["O", 0.1543, 0.5703, 0.7977], ["Ta", 0.4038, 0.5092, 0.5289], ["O", 0.2012, 0.9291, 0.4452], ["Ti", 0.3047, 0.5185, 0.3471], ["O", 0.9, 0.0143, 0.788], ["O", 0.7727, 0.4874, 0.4118], ["O", 0.9614, 0.8595, 0.4599], ["O", 0.5125, 0.2186, 0.695], ["Ta", 0.2726, 0.8968, 0.2991], ["O", 0.1185, 0.807, 0.5372], ["O", 0.567, 0.5536, 0.5559], ["Ta", 0.9468, 0.0053, 0.4656], ["O", 0.6763, 0.4821, 0.7137], ["Ti", 0.958, 0.2664, 0.5413], ["O", 0.0819, 0.2091, 0.6962], ["O", 0.1613, 0.9526, 0.3276], ["O", 0.3024, 0.3323, 0.5502], ["O", 0.1653, 0.3603, 0.8608], ["O", 0.6583, 0.6582, 0.7723], ["O", 0.6549, 0.8221, 0.5998], ["O", 0.7792, 0.7391, 0.3591], ["O", 0.1049, 0.6032, 0.5866], ["O", 0.191, 0.7858, 0.7511], ["Ta", 0.2057, 0.165, 0.7182], ["Ta", 0.0614, 0.6007, 0.3711], ["Ta", 0.6084, 0.1413, 0.7062], ["O", 0.6933, 0.1947, 0.7712], ["O", 0.5499, 0.7915, 0.7079], ["O", 0.1675, 0.7228, 0.3231], ["Ta", 0.514, 0.3778, 0.6868], ["O", 0.2603, 0.0637, 0.5475], ["O", 0.3805, 0.5648, 0.7869], ["O", 0.6424, 0.2871, 0.5879], ["Ta", 0.2957, 0.9406, 0.7205], ["H", 0.329, 0.2588, 0.3053], ["H", 0.1999, 0.3658, 0.2781], ["H", 0.8443, 0.1294, 0.2577], ["H", 0.045, 0.1908, 0.2694], ["H", 0.9601, 0.0206, 0.9032], ["H", 0.2103, 0.3411, 0.8874], ["H", 0.3216, 0.7058, 0.8983], ["H", 0.7223, 0.4345, 0.8187]]}, "structure_after_r2scan": {"lattice_angstrom": [[12.271, 0.0, 0.0], [-6.135, 10.627, 0.0], [0.0, 0.0, 25.116]], "sites_fractional": [["Mo", 0.2388, 0.7407, 0.0781], ["Te", 0.9057, 0.4061, 0.0056], ["Te", 0.9028, 0.4069, 0.1495], ["Mo", 0.4054, 0.073, 0.0772], ["Te", 0.072, 0.7399, 0.006], ["Te", 0.0677, 0.7365, 0.1481], ["Mo", 0.2405, 0.241, 0.0778], ["Te", 0.9059, 0.9068, 0.0062], ["Te", 0.905, 0.9069, 0.1486], ["Mo", 0.4047, 0.5733, 0.0782], ["Te", 0.0756, 0.2454, 0.0073], ["Te", 0.0732, 0.2407, 0.1492], ["Mo", 0.5746, 0.9062, 0.0757], ["Te", 0.2371, 0.573, 0.0077], ["Te", 0.2391, 0.5757, 0.1507], ["Mo", 0.5719, 0.4074, 0.0773], ["Te", 0.2388, 0.0741, 0.0058], ["Te", 0.2393, 0.0735, 0.1492], ["Mo", 0.7378, 0.7389, 0.0768], ["Te", 0.4049, 0.4076, 0.006], ["Te", 0.4061, 0.4071, 0.1498], ["Mo", 0.9067, 0.075, 0.0768], ["Te", 0.5705, 0.7372, 0.005], ["Te", 0.573, 0.7408, 0.1489], ["Mo", 0.7387, 0.2399, 0.077], ["Te", 0.4052, 0.9058, 0.0055], ["Te", 0.4107, 0.9074, 0.1477], ["Mo", 0.9023, 0.5714, 0.0764], ["Te", 0.5718, 0.2403, 0.0058], ["Te", 0.5717, 0.2399, 0.1488], ["Mo", 0.0726, 0.9071, 0.0775], ["Te", 0.7371, 0.5723, 0.0048], ["Te", 0.7382, 0.5735, 0.1489], ["Mo", 0.0716, 0.4088, 0.079], ["Te", 0.7406, 0.0747, 0.0047], ["Te", 0.7384, 0.0724, 0.1476], ["Ta", 0.4973, 0.6169, 0.7355], ["O", 0.4085, 0.7882, 0.5991], ["Ta", 0.0401, 0.7559, 0.4608], ["O", 0.0363, 0.1862, 0.5896], ["Ta", 0.3383, 0.0418, 0.4765], ["Ti", 0.4975, 0.8186, 0.3551], ["Ti", 0.1517, 0.9009, 0.5915], ["O", 0.976, 0.4536, 0.4388], ["O", 0.0583, 0.9617, 0.7175], ["O", 0.3112, 0.5254, 0.5878], ["O", 0.7436, 0.2755, 0.68], ["O", 0.3987, 0.8447, 0.314], ["Ti", 0.9667, 0.6221, 0.5773], ["Ta", 0.0856, 0.5853, 0.7273], ["O", 0.928, 0.5939, 0.5019], ["O", 0.8788, 0.1328, 0.4874], ["O", 0.4285, 0.0395, 0.4173], ["O", 0.9723, 0.1035, 0.8939], ["O", 0.7924, 0.9574, 0.4128], ["Ti", 0.7879, 0.876, 0.3466], ["O", 0.9677, 0.6752, 0.3928], ["Ta", 0.5455, 0.3469, 0.5432], ["O", 0.269, 0.6672, 0.5188], ["O", 0.4399, 0.6502, 0.3491], ["O", 0.4785, 0.513, 0.6807], ["O", 0.3086, 0.509, 0.4668], ["O", 0.8165, 0.7393, 0.6935], ["O", 0.4139, 0.0613, 0.3053], ["O", 0.887, 0.7708, 0.7875], ["O", 0.2262, 0.1538, 0.6446], ["O", 0.3001, 0.1642, 0.4427], ["Ta", 0.4011, 0.3166, 0.4073], ["Ta", 0.1656, 0.5347, 0.4695], ["O", 0.688, 0.6566, 0.4691], ["O", 0.8642, 0.2165, 0.6089], ["Ta", 0.1716, 0.1529, 0.5727], ["O", 0.9336, 0.2577, 0.8029], ["O", 0.2607, 0.917, 0.6465], ["O", 0.7979, 0.8905, 0.5165], ["O", 0.4745, 0.1953, 0.5083], ["Ti", 0.6951, 0.5872, 0.4054], ["O", 0.8324, 0.1331, 0.7096], ["O", 0.24, 0.8783, 0.2308], ["O", 0.9317, 0.9602, 0.3071], ["O", 0.7012, 0.4369, 0.5132], ["Ti", 0.9301, 0.1258, 0.6553], ["Ta", 0.6763, 0.7239, 0.5362], ["O", 0.5192, 0.2685, 0.3791], ["O", 0.6897, 0.2229, 0.3177], ["O", 0.5034, 0.6951, 0.5166], ["O", 0.2411, 0.4471, 0.2855], ["O", 0.7146, 0.2308, 0.4453], ["Ta", 0.7937, 0.6086, 0.7527], ["Ti", 0.8945, 0.8192, 0.6296], ["O", 0.9823, 0.4126, 0.714], ["O", 0.4447, 0.9627, 0.7318], ["O", 0.541, 0.4882, 0.3839], ["O", 0.6497, 0.8645, 0.3196], ["O", 0.2093, 0.6234, 0.6744], ["O", 0.9348, 0.5992, 0.7289], ["Ta", 0.9986, 0.1554, 0.8225], ["O", 0.1478, 0.1783, 0.793], ["O", 0.8435, 0.4909, 0.6123], ["O", 0.11, 0.1935, 0.2866], ["Ti", 0.8465, 0.2647, 0.7428], ["O", 0.3191, 0.6261, 0.8802], ["O", 0.6102, 0.0155, 0.6509], ["O", 0.6056, 0.0155, 0.3804], ["O", 0.1761, 0.5266, 0.3881], ["O", 0.2886, 0.3717, 0.3863], ["O", 0.9, 0.2055, 0.2658], ["O", 0.0421, 0.0614, 0.4017], ["O", 0.615, 0.9658, 0.4879], ["O", 0.0872, 0.3946, 0.5161], ["O", 0.8523, 0.335, 0.533], ["O", 0.4553, 0.3936, 0.4797], ["Ti", 0.2376, 0.5127, 0.83], ["Ti", 0.8534, 0.2708, 0.3222], ["O", 0.803, 0.7093, 0.5777], ["O", 0.4727, 0.3361, 0.6131], ["O", 0.0726, 0.09, 0.5064], ["O", 0.0078, 0.755, 0.6297], ["Ta", 0.5335, 0.1312, 0.3571], ["O", 0.7611, 0.5061, 0.8133], ["Ti", 0.9024, 0.8905, 0.7411], ["Ti", 0.2555, 0.6339, 0.6003], ["Ta", 0.8131, 0.4098, 0.4665], ["O", 0.8707, 0.9564, 0.6626], ["Ti", 0.5526, 0.8486, 0.6396], ["O", 0.8616, 0.1915, 0.3799], ["O", 0.291, 0.1949, 0.3379], ["Ta", 0.4494, 0.8251, 0.4982], ["O", 0.1459, 0.6776, 0.4399], ["Ta", 0.0993, 0.0632, 0.3341], ["O", 0.3555, 0.2989, 0.7297], ["O", 0.2751, 0.0577, 0.751], ["Ta", 0.7338, 0.0862, 0.4344], ["O", 0.4261, 0.7931, 0.4274], ["Ti", 0.7809, 0.3213, 0.607], ["O", 0.0384, 0.959, 0.5963], ["O", 0.3761, 0.9247, 0.5148], ["O", 0.9464, 0.4451, 0.3283], ["O", 0.1359, 0.5516, 0.7941], ["Ta", 0.3904, 0.4921, 0.5283], ["O", 0.183, 0.9118, 0.4469], ["Ti", 0.2962, 0.5029, 0.3512], ["O", 0.8916, 0.0057, 0.7877], ["O", 0.757, 0.4734, 0.4121], ["O", 0.9427, 0.8391, 0.4597], ["O", 0.4968, 0.1979, 0.6937], ["Ta", 0.2636, 0.8864, 0.2988], ["O", 0.1019, 0.7889, 0.5374], ["O", 0.5529, 0.5336, 0.5566], ["Ta", 0.9326, 0.9874, 0.4667], ["O", 0.6623, 0.4661, 0.7094], ["Ti", 0.9472, 0.2522, 0.542], ["O", 0.0677, 0.1927, 0.6975], ["O", 0.151, 0.9425, 0.3251], ["O", 0.2858, 0.3154, 0.5499], ["O", 0.1469, 0.3502, 0.8614], ["O", 0.6365, 0.6362, 0.7691], ["O", 0.6453, 0.8034, 0.6014], ["O", 0.7622, 0.7219, 0.3601], ["O", 0.0867, 0.5826, 0.5859], ["O", 0.1733, 0.7697, 0.7495], ["Ta", 0.1932, 0.15, 0.7215], ["Ta", 0.0517, 0.5881, 0.3693], ["Ta", 0.5934, 0.1206, 0.7043], ["O", 0.6769, 0.1725, 0.7692], ["O", 0.5231, 0.7673, 0.7047], ["O", 0.1516, 0.7084, 0.3204], ["Ta", 0.499, 0.3575, 0.6852], ["O", 0.2473, 0.0481, 0.549], ["O", 0.3567, 0.5345, 0.7816], ["O", 0.6264, 0.2667, 0.5867], ["Ta", 0.2805, 0.9242, 0.7203], ["H", 0.3208, 0.2415, 0.305], ["H", 0.1939, 0.3544, 0.2813], ["H", 0.8324, 0.146, 0.243], ["H", 0.0295, 0.185, 0.2747], ["H", 0.9354, 0.0224, 0.9114], ["H", 0.1522, 0.3403, 0.8996], ["H", 0.3174, 0.6939, 0.8986], ["H", 0.6976, 0.4514, 0.838]]}, "definitions": "The barrier for holes is the channel's valence edge less the insulator's, and that for electrons is the insulator's conduction edge less the channel's. By our own rule, the glass's valence edge passes over one filled level for every 20 anions, which in oxides usually puts it 0.2 to 0.7 eV under the highest, and with nitrogen can put it further. Its conduction edge passes over up to as many empty levels that are spread over fewer than ten atoms.", "run_times": ["r²SCAN and HSE06 on the channel in our DFT code, 2 runs (3 to 12 atoms): 17 to 235 s each on 16 vCPUs (AMD EPYC, Intel Xeon).", "melt, quench and vibrations of the glass with PET-MAD, 6 runs (99 atoms): 1,526 to 2,087 s each on 4 vCPUs (AMD EPYC).", "r²SCAN relaxation of the glass in our DFT code, 6 runs (99 atoms): 142 to 1,364 s each on 16 vCPUs (AMD EPYC, Intel Xeon).", "levels of the glass in our DFT code, once with HSE06 and twice with dielectric-dependent PBE0, 6 runs (99 atoms): 264 to 452 s each on 16 vCPUs (AMD EPYC, Intel Xeon).", "melt and quench of the film with PET-MAD, 16 runs (144 atoms): 1,067 to 2,737 s each on 4 vCPUs (AMD EPYC, Intel Xeon).", "relaxation of the sheet on the film with PET-MAD and D3, 16 runs (180 atoms): 475 to 878 s each on 4 vCPUs (AMD EPYC).", "r²SCAN+rVV10 relaxation of the stack in our DFT code, 16 runs (180 atoms): 129 to 225 s each on 16 vCPUs (AMD EPYC, Intel Xeon)."]}